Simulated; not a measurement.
{"formula": "BaNb2O6", "space_group": "C222_1", "property": "band gap under pressure", "method": {"name": "r²SCAN, from cells of slightly less and more volume with the shape and atoms relaxed, at 0 K", "program": "dft", "known_error": "In our tests of r²SCAN on nine mostly stiff crystals without moments, the gap's dE/d ln V was on average 1.0 eV from the measured one and its dE/dP 7 meV per GPa, though a soft crystal's error per GPa can be many times that."}, "notes": ["The remaining notes are on the crystal's structure and ground state.", "A real form can lie above another if it is made at high pressure or temperature. DFT can also misrank two forms, as r²SCAN puts rutile above anatase, and hcp Co above bcc.", "In a wide-gap oxide of Ti, V, Nb, Ta, Mo or W, the gap in r²SCAN is typically 0 to 15% below the measured edge of absorption, by our tests."], "caution": "Some of these results are doubtful; see the notes after them.", "structure": {"cell": {"a": 7.821, "b": 12.28, "c": 10.34}, "sites": [["Ba", "4b", 0, 0.0735, 0.25], ["Ba", "4b", 0, 0.6304, 0.25], ["Nb", "8c", 0.2284, 0.3617, 0.0722], ["Nb", "8c", 0.2318, 0.1431, 0.9228], ["O", "4a", 0.1979, 0, 0], ["O", "4a", 0.8089, 0, 0], ["O", "8c", -0.0003, 0.3799, 0.4649], ["O", "8c", -0.0021, 0.1589, 0.6146], ["O", "8c", 0.2197, 0.201, 0.3914], ["O", "8c", 0.2147, 0.4189, 0.25], ["O", "8c", 0.2191, 0.2035, 0.1078]], "relaxed_in": "r²SCAN", "starting_structure": "a measured one from the Crystallography Open Database"}, "values": {"gap_slope_with_pressure_meV_per_GPa": null, "gap_slope_with_log_volume_eV": null, "least_direct_gap_slope_with_log_volume_eV": 0.65, "hydrostatic_bulk_modulus_GPa": 94.0}, "ground_state": {"method": "r²SCAN", "program": "dft", "energy_above_hull_meV_per_atom": 7, "band_gap_eV": 3.45, "magnetic_order": "none"}, "notes_on_the_results": {"notes": ["With 2% less and more volume (steps of 0.02 in ln V), and the shape and atoms relaxed, the pressure changes by +2.01 and −1.75 GPa, which is a bulk modulus of 94.0 GPa. Each 1% of volume changes a by 0.49%, b by 0.21% and c by 0.30%.", "The r²SCAN gap changes by −46 meV when squeezed and by +24 meV when stretched. Those make no single slope, as the bottom of the conduction bands moves to another k-point when squeezed. The squeezed side alone gives a dE/d ln V of 2.31 eV and the stretched side 1.18, and neither counts as a result.", "The least direct gap changes by −12 meV when squeezed and by +14 meV when stretched, so its dE/d ln V is 0.65 eV and its dE/dP is −6.9 meV per GPa.", "A slope of under 1 eV in the volume is within the method's error, so even its sign is unsure.", "The remaining notes are on the crystal's structure and ground state.", "The crystal lies 7 meV per atom above another structure of this formula, a measured one (COD 1534920) in space group P2_1/c."]}, "run_times": {"this_property": ["r²SCAN relaxation in a fixed cell, 6 runs (36 atoms, 96 k-points): from 53 s (4 steps) to 2.5 min (5 steps) on 16 vCPUs, summing to 8.5 min.", "r²SCAN single point with band energies, 3 runs (36 atoms, 24 k-points): from 20 s (bands at 31 k-points) to 25 s (bands at 30 k-points) on 16 vCPUs (AMD EPYC), summing to 70 s.", "Together these used 2.6 vCPU-hours."]}}